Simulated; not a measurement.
{"formula": "LiAmCl4", "space_group": "I4_1/a", "property": "refractive index and optical absorption", "method": {"name": "r²SCAN by independent particles, moved to HSE06's gap, without excitons, local fields, phonons or spin–orbit coupling", "program": "dft", "known_error": "In our test on PbTe, whose gap spin–orbit coupling nearly closes, this method falsely made it a solar cell of 28% efficiency."}, "notes": ["Spin–orbit coupling, which is left out, splits a partly filled f shell, and may change the gap and this spectrum markedly.", "The onsets share the error of HSE06's gap. We have no test on such magnets, and in our tests on four magnetic dioxides of actinides HSE06 missed the measured gap by 0.3 eV on average.", "The remaining notes are on the crystal's structure and ground state.", "Nearly all the compounds of Am from which the hull is built are copies of like elements' compounds, so a missing competing phase is likelier than usual.", "A partly filled 5f shell has several states in r²SCAN, and a calculation can end in one that is up to 0.1 eV per atom above the lowest, with another gap and another ranking of the magnetic orders. In our tests against measurement, r²SCAN bound trivalent americium too weakly, by about 0.8 eV for each Am atom, and tetravalent by 0.4. So it can make americium divalent where it really isn't.", "The ground state's moments on americium are the spins alone, without the orbital moments that spin–orbit coupling brings. In trivalent americium, the usual kind, the orbital moment cancels the spin, so americium may really have no moment.", "r²SCAN puts the filled 5f levels of americium too high and the empty ones too low, so the real gap may be much wider than r²SCAN's, as it was by 1.5 to 2 eV in our tests of three dioxides.", "The ground state's two gaps alone don't show whether spin–orbit coupling has inverted the bands.", "With spin–orbit coupling a gap in r²SCAN is usually too narrow, unless the bands are inverted, so it needn't be nearer the real one than the gap without.", "r²SCAN can choose the wrong magnetic order, or give one to a crystal that really has none."], "caution": "Some of these results are doubtful; see the notes after them.", "structure": {"origin_choice": 2, "cell": {"a": 6.509, "c": 13.377}, "sites": [["Li", "4a", 0, 0.25, 0.125], ["Am", "4b", 0, 0.25, 0.625], ["Cl", "16f", 0.1738, 0.0243, 0.79]], "relaxed_in": "r²SCAN", "starting_structure": "a guess, made by putting other elements into another crystal's structure, with its cell estimated from like compounds, by learned potentials and a fit to DFT's volumes"}, "values": {"refractive_index_at_long_wavelengths": 1.8, "electronic_permittivity": 3.25, "refractive_index_at_589_nm": 1.84, "refractive_index_at_589_nm_by_polarisation": {"across c": 1.82, "along c": 1.88}, "birefringence_at_long_wavelengths": 0.046, "birefringence_at_589_nm": 0.062, "abbe_number": 24, "onset_of_direct_absorption_at_1_per_μm_eV": 3.02, "onset_above_band_gap_eV": 0.08, "onset_of_direct_absorption_at_10_per_μm_eV": 4.19, "direct_absorption_at_589_nm_per_μm": 0, "efficiency_of_an_ideal_solar_cell_0.5_μm_thick_by_direct_absorption_percent": 3.1}, "ground_state": {"method": "r²SCAN", "program": "dft", "energy_above_hull_meV_per_atom": 0, "magnetic_order": "ferromagnetic", "kind_of_order_is_decided_in_this_method": false}, "notes_on_the_results": {"notes": ["Spin–orbit coupling takes much of r²SCAN's gap, so this spectrum, which lacks it, may be far from the real one.", "Every transition is moved up by 2.32 eV, which makes the least direct gap 2.94 eV, as in HSE06. That is also its band gap.", "The transition across r²SCAN's least direct gap, at Γ, is forbidden or nearly so: its Kane energy 2|p|²/m is under 0.01 eV. No transition at that point up to 3.0 eV higher has a mean Kane energy of 1 eV.", "The polarisations' onsets lie close together: their spread, from where one reaches 1 per μm to where all do, is 0.07 eV.", "Up to 10 eV, the mean ε₂, smoothed by 0.1 eV, has 7 peaks, of which the lowest in energy and the most prominent are 0.56 at 3.2 eV, 0.80 at 4.3 eV, 1.2 at 6.9 eV and 2.4 at 7.6 eV.", "Sunlight (AM1.5G) offers 2.2 mA/cm² above the band gap of 2.94 eV, of which a film 500 nm thick on a mirror, with no reflection at its front, absorbs 1.3. With only the radiative loss of a perfect absorber with that gap, a film's efficiency would be 3.1%. That is as uncertain as the absorption near the edge.", "The shift exceeds the gap that it corrects, so the strength of the absorption near the edge is uncertain. Where that absorption is strong, the index is uncertain too, even at long wavelengths. In a magnet one shift for all transitions is crude, and those within an ion's own shell, which colour many such crystals, are missing. With Am, spin–orbit coupling could lower the edge by anything from almost nothing to about 1.2 eV, and no value from this spectrum is corrected for that. If p, d or f levels of Am form a band edge, spin–orbit coupling mixes them, which can brighten a weak or forbidden transition, though not one that parity forbids. r²SCAN misplaces the f levels of Am, so the transitions from or to them are unreliable.", "The remaining notes are on the crystal's structure and ground state.", "The magnetic order is undecided, since the lowest states are too close to rank with confidence.", "The gap depends on the order: in r²SCAN and on the same k-points, another state, with opposed spins and no net moment, has a gap that is 0.18 eV wider."]}, "run_times": {"this_property": ["HSE06 single point with band energies, 2 runs (12 atoms, 32 k-points, bands at 2 k-points, spin-polarised): 1.7 to 1.9 min each on 16 vCPUs (Intel Xeon).", "PBEsol+U single point, 2 runs (12 atoms, 16 k-points, spin-polarised): 8 to 17 s each on 4 vCPUs (Intel Xeon).", "PBEsol+U search for the lowest filling of the orbitals (12 atoms, 16 k-points, spin-polarised, light settings): 50 s on 4 vCPUs (Intel Xeon).", "r²SCAN single point with independent-particle optics, 2 runs (12 atoms, 128 k-points, spin-polarised): 99 s (1 k-point for the optics, 42 empty bands) and 17 min (77 empty bands, k·p interpolation between the k-points) on 4 vCPUs (Intel Xeon).", "Together these used 2.3 vCPU-hours."]}}